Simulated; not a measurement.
{"material": "amorphous Ta₀.₇Lu₀.₃O₂.₂ on SiGe", "family": "amorphous insulators on silicon, germanium and other cubic channels", "design": {"channel": "SiGe", "host": "Ta", "guest": "Lu", "share": 0.3, "nitrogen": 0}, "what": "one periodic stack of amorphous Ta₀.₇Lu₀.₃O₂.₂ and SiGe(001), with two interfaces", "formula": "Lu11Ta25Ge44O95Si44", "method": "A stack is periodic, with two abrupt interfaces on SiGe(001), and has no native oxide, interlayer, hydrogen or fixed charge. The insulator has just enough extra anions to take the electrons of the faces' cut bonds. The channel is an unstrained, ordered cell of eight atoms, and not a random alloy. The insulator was melted and quenched between the faces by the learned potential PET-MAD, with every mass set to 25 u, under restraints that keep the channel whole, its back bonds free of anions, the anions apart and the film unpolarised. Then r²SCAN relaxed it for up to about eight steps at one k-point, with the channel's inner planes held, and lined up the two sides by the potentials at their atoms. The insulator's edges are medians over 5 cells of the glass alone, which PET-MAD quenched and r²SCAN relaxed. They are from PBE0 with 1/ε∞ of exact exchange, in one snapshot of PET-MAD's zero-point and 300 K vibrations. The channel's edges are HSE06's at r²SCAN's lattice, with the valence edge raised as spin–orbit coupling raises r²SCAN's. The code is our DFT code, but for the channel's lattice and spin–orbit shift and the glass's ε∞, which are VASP's.", "check_against_measurements": {"summary": "This method failed its check, against internal photoemission from one group on 12 channels and photoemission from seven groups on silicon. Between channels, a change in the insulator's conduction edge over the channel's valence edge was 0.68 eV off (root mean square), where 0.5 was allowed and predicting no change gives 0.70. A change of insulator was 0.69 eV off for electrons, against 0.64, and 0.87 for holes, against 0.92. Without silica, both were about twice as far off as predicting no change. Against internal photoemission, the conduction edges of insulators other than silica lay 0.5 eV too low on silicon, on average, and 0.5 eV too high on germanium. Barriers for holes were 0.7 eV too high on average, and Al₂O₃'s and HfO₂'s on silicon 0.9 to 2.3 eV too high. Nine of the alloy channels weren't compared, SiGe among them. The channel's gap, which the barrier for electrons subtracts, is unchecked, as are the density, the permittivity and the bonds.", "properties": {}}, "caveats": ["The potential feels no long-range field, and it sets where the ions near the interface end up, and so the interface's dipole. Melting eight pairs again in r²SCAN moved their mean barriers by up to 0.7 eV, and the standard errors leave that out.", "A stack has a gap if r²SCAN gives it over 0.3 eV at its one k-point. The others are averaged in, and the mean is unsound if they are the majority.", "By our own rule, a cell is partly crystallised if its cations' strongest Bragg peak is over half a perfect crystal's. Glassy ones have 0.15 to 0.4 of it, and some lie between.", "The hybrid's gaps of these glasses can miss those of real films by about 2 eV either way. Silica's is 9.9 eV against a measured 8.9 (Afanas'ev and Stesmans, 2000)."], "this_stack": {"electron_barrier_ev": 1.355, "hole_barrier_ev": 3.362, "r2scan_gap_at_one_k_point_ev": 1.091}, "mean_of_all_stacks": {"electron_barrier_ev": 1.178, "hole_barrier_ev": 3.538, "percent_with_a_gap": 100.0}, "partly_crystallised": false, "strongest_bragg_peak_of_the_cations": 0.22, "mean_atom_of_the_channel_faces": {"bonds_to_insulator_anions": 2.0, "bonds_to_insulator_cations": 0.0, "bonds_along_the_face": 0.0, "share_with_under_four_bonds": 0.0}, "largest_force_left_ev_angstrom": 0.053, "quench_ps": 13.8, "structure_from_learned_potential": {"lattice_angstrom": [[11.106, 0.0, 0.0], [0.0, 11.106, 0.0], [0.0, 0.0, 32.028]], "sites_fractional": [["Si", 0.0179, 0.0294, 0.4265], ["Ge", 0.2299, 0.2321, 0.4425], ["Si", 0.9909, 0.4797, 0.44], ["Ge", 0.2632, 0.7615, 0.4302], ["Si", 0.4744, 0.9867, 0.4356], ["Ge", 0.7721, 0.2762, 0.4316], ["Si", 0.5124, 0.512, 0.4387], ["Ge", 0.7153, 0.7234, 0.4317], ["Si", 0.1207, 0.3732, 0.3941], ["Ge", 0.3776, 0.1322, 0.3931], ["Si", 0.1165, 0.8744, 0.3895], ["Ge", 0.3828, 0.6175, 0.3907], ["Si", 0.618, 0.3821, 0.392], ["Ge", 0.8814, 0.1361, 0.3852], ["Si", 0.6135, 0.8783, 0.3912], ["Ge", 0.8795, 0.6173, 0.394], ["Si", 0.0091, 0.2572, 0.3452], ["Ge", 0.2478, 0.0029, 0.3481], ["Si", 0.9983, 0.7457, 0.3481], ["Ge", 0.2455, 0.4981, 0.3491], ["Si", 0.5036, 0.2513, 0.3485], ["Ge", 0.7453, 0.0004, 0.348], ["Si", 0.5012, 0.7491, 0.3468], ["Ge", 0.7477, 0.5009, 0.3478], ["Si", 0.1223, 0.125, 0.3034], ["Ge", 0.3778, 0.375, 0.3034], ["Si", 0.1223, 0.625, 0.3034], ["Ge", 0.3778, 0.875, 0.3034], ["Si", 0.6223, 0.125, 0.3034], ["Ge", 0.8778, 0.375, 0.3034], ["Si", 0.6223, 0.625, 0.3034], ["Ge", 0.8778, 0.875, 0.3034], ["Si", 0.0027, 0.0, 0.2601], ["Ge", 0.2472, 0.25, 0.2601], ["Si", 0.0027, 0.5, 0.2601], ["Ge", 0.2472, 0.75, 0.2601], ["Si", 0.5027, 0.0, 0.2601], ["Ge", 0.7472, 0.25, 0.2601], ["Si", 0.5027, 0.5, 0.2601], ["Ge", 0.7472, 0.75, 0.2601], ["Si", 0.1223, 0.375, 0.2167], ["Ge", 0.3778, 0.125, 0.2167], ["Si", 0.1223, 0.875, 0.2167], ["Ge", 0.3778, 0.625, 0.2167], ["Si", 0.6223, 0.375, 0.2167], ["Ge", 0.8778, 0.125, 0.2167], ["Si", 0.6223, 0.875, 0.2167], ["Ge", 0.8778, 0.625, 0.2167], ["Si", 0.0027, 0.25, 0.1734], ["Ge", 0.2472, 0.0, 0.1734], ["Si", 0.0027, 0.75, 0.1734], ["Ge", 0.2472, 0.5, 0.1734], ["Si", 0.5027, 0.25, 0.1734], ["Ge", 0.7472, 0.0, 0.1734], ["Si", 0.5027, 0.75, 0.1734], ["Ge", 0.7472, 0.5, 0.1734], ["Si", 0.1223, 0.125, 0.13], ["Ge", 0.3778, 0.375, 0.13], ["Si", 0.1223, 0.625, 0.13], ["Ge", 0.3778, 0.875, 0.13], ["Si", 0.6223, 0.125, 0.13], ["Ge", 0.8778, 0.375, 0.13], ["Si", 0.6223, 0.625, 0.13], ["Ge", 0.8778, 0.875, 0.13], ["Si", 0.9988, 0.0027, 0.0849], ["Ge", 0.2501, 0.2509, 0.0871], ["Si", 0.9997, 0.5036, 0.0878], ["Ge", 0.2457, 0.754, 0.0853], ["Si", 0.4996, 0.0008, 0.0865], ["Ge", 0.7487, 0.249, 0.086], ["Si", 0.4994, 0.5013, 0.0862], ["Ge", 0.7461, 0.7528, 0.0859], ["Si", 0.1201, 0.3779, 0.047], ["Ge", 0.3818, 0.1299, 0.0428], ["Si", 0.1156, 0.8754, 0.041], ["Ge", 0.381, 0.6327, 0.0424], ["Si", 0.6195, 0.3731, 0.0441], ["Ge", 0.8805, 0.1327, 0.0399], ["Si", 0.6141, 0.8745, 0.0429], ["Ge", 0.8831, 0.6314, 0.0439], ["Si", 0.0279, 0.2465, 0.9999], ["Ge", 0.2289, 0.0259, 0.0021], ["Si", 0.0158, 0.7331, 0.9965], ["Ge", 0.2219, 0.527, 0.005], ["Si", 0.5234, 0.2333, 0.999], ["Ge", 0.7239, 0.0198, 0.0018], ["Si", 0.5274, 0.7249, 0.9974], ["Ge", 0.7408, 0.5123, 0.0046], ["O", 0.0633, 0.5356, 0.4776], ["O", 0.9128, 1.0, 0.7981], ["O", 0.2512, 0.2597, 0.4973], ["Ta", 0.1569, 0.1657, 0.5522], ["O", 0.535, 0.2564, 0.5482], ["O", 0.6291, 0.1981, 0.7235], ["O", 0.9765, 0.034, 0.7143], ["O", 0.9178, 0.4742, 0.7869], ["Ta", 0.3176, 0.7921, 0.8326], ["O", 0.0142, 0.7975, 0.7402], ["O", 0.5069, 0.5246, 0.9132], ["O", 0.8321, 0.3268, 0.6812], ["Ta", 0.1637, 0.2969, 0.8501], ["O", 0.9473, 0.0058, 0.9059], ["Ta", 0.6473, 0.3322, 0.6913], ["O", 0.1234, 0.1089, 0.4474], ["O", 0.5013, 0.6825, 0.6021], ["O", 0.3411, 0.3851, 0.8669], ["O", 0.398, 0.4438, 0.604], ["O", 0.2026, 0.2037, 0.9014], ["O", 0.3679, 0.6581, 0.8643], ["O", 0.805, 0.2178, 0.5733], ["O", 0.1724, 0.559, 0.7341], ["O", 0.6224, 0.3929, 0.8148], ["O", 0.6033, 0.6248, 0.845], ["Ta", 0.8985, 0.3842, 0.7364], ["O", 0.1943, 0.3945, 0.8001], ["Ta", 0.292, 0.0584, 0.8963], ["O", 0.7092, 0.7505, 0.9093], ["O", 0.7429, 0.2299, 0.4842], ["O", 0.9133, 0.8022, 0.8592], ["Ta", 0.0084, 0.1249, 0.7629], ["O", 0.993, 0.3269, 0.9608], ["O", 0.2452, 0.9154, 0.8683], ["O", 0.8196, 0.581, 0.6327], ["O", 0.7061, 0.1577, 0.8307], ["O", 0.2473, 0.4124, 0.6822], ["O", 0.1159, 0.6325, 0.984], ["Ta", 0.1143, 0.5474, 0.6721], ["Ta", 0.3493, 0.3117, 0.642], ["O", 0.8662, 0.4364, 0.5487], ["Lu", 0.871, 0.0423, 0.6032], ["O", 0.2813, 0.9968, 0.9509], ["O", 0.2723, 0.5317, 0.5473], ["Lu", 0.0352, 0.6401, 0.7752], ["O", 0.9671, 0.5195, 0.7094], ["O", 0.7564, 0.7829, 0.4818], ["O", 0.5002, 0.8475, 0.8694], ["Ta", 0.0351, 0.8793, 0.6912], ["O", 0.7486, 0.9509, 0.8634], ["Lu", 0.3565, 0.8937, 0.5151], ["O", 0.83, 0.2764, 0.8925], ["O", 0.474, 0.182, 0.6295], ["Ta", 0.8912, 0.724, 0.6181], ["O", 0.8306, 0.7076, 0.7913], ["Lu", 0.5661, 0.0186, 0.8447], ["O", 0.4662, 0.9192, 0.6328], ["O", 0.9208, 0.8964, 0.6447], ["O", 0.7936, 0.4643, 0.9561], ["Ta", 0.3932, 0.4114, 0.922], ["O", 0.1672, 0.0675, 0.7654], ["O", 0.6515, 0.9003, 0.7906], ["Ta", 0.2698, 0.4123, 0.7461], ["O", 0.046, 0.4504, 0.633], ["Ta", 0.3391, 0.1048, 0.7786], ["O", 0.2669, 0.2636, 0.5826], ["Ta", 0.3422, 0.6205, 0.5936], ["O", 0.3678, 0.884, 0.4408], ["Lu", 0.3777, 0.3703, 0.5327], ["O", 0.0257, 0.7877, 0.492], ["O", 0.7092, 0.4154, 0.7398], ["Ta", 0.8625, 0.2914, 0.5224], ["Ta", 0.8205, 0.863, 0.8149], ["O", 0.2435, 0.6239, 0.6411], ["Lu", 0.7657, 0.5427, 0.8229], ["O", 0.8608, 0.5291, 0.877], ["O", 0.0162, 0.228, 0.5198], ["O", 0.123, 0.1411, 0.9895], ["O", 0.2816, 0.7566, 0.5658], ["O", 0.6317, 0.6248, 0.9921], ["Ta", 0.9033, 0.4071, 0.914], ["O", 0.7419, 0.7998, 0.6031], ["O", 0.0484, 0.1192, 0.593], ["Ta", 0.511, 0.859, 0.7568], ["O", 0.4148, 0.9944, 0.7316], ["O", 0.0387, 0.1972, 0.8251], ["Ta", 0.6591, 0.2503, 0.7855], ["O", 0.6708, 0.3254, 0.629], ["O", 0.3956, 0.9523, 0.8073], ["O", 0.9796, 0.6955, 0.5717], ["O", 0.3223, 0.2464, 0.7457], ["O", 0.8882, 0.3801, 0.4574], ["O", 0.2319, 0.0257, 0.5378], ["Ta", 0.6088, 0.1964, 0.5939], ["Lu", 0.8805, 0.1212, 0.8596], ["O", 0.1918, 0.9098, 0.6796], ["O", 0.2721, 0.4712, 0.955], ["O", 0.463, 0.293, 0.957], ["O", 0.7561, 0.9489, 0.9546], ["O", 0.5091, 0.1599, 0.7929], ["Lu", 0.3474, 0.0156, 0.6692], ["O", 0.8371, 0.2303, 0.7689], ["Lu", 0.8621, 0.406, 0.6168], ["O", 0.8839, 0.9436, 0.5508], ["O", 0.6678, 0.0367, 0.5994], ["O", 0.4281, 0.7343, 0.7861], ["O", 0.4507, 0.0936, 0.891], ["O", 0.0409, 0.2815, 0.7382], ["Ta", 0.5535, 0.7107, 0.8962], ["O", 0.4833, 0.3631, 0.6809], ["O", 0.408, 0.4796, 0.7633], ["O", 0.5659, 0.7929, 0.7113], ["O", 0.4497, 0.4464, 0.4768], ["Ta", 0.8547, 0.8693, 0.9142], ["O", 0.9167, 0.9959, 0.4623], ["O", 0.0624, 0.3916, 0.8815], ["Ta", 0.5724, 0.8405, 0.5986], ["O", 0.4912, 0.0233, 0.4827], ["O", 0.1801, 0.7294, 0.8099], ["Lu", 0.1301, 0.6528, 0.5248], ["O", 0.2625, 0.1811, 0.6614], ["O", 0.4795, 0.7545, 0.9512], ["Lu", 0.4555, 0.5162, 0.8261], ["O", 0.9514, 0.7829, 0.9547], ["O", 0.2592, 0.7378, 0.4844], ["O", 0.0274, 0.7069, 0.6619], ["O", 0.5226, 0.8682, 0.5462], ["O", 0.6212, 0.1348, 0.9844], ["O", 0.6115, 0.614, 0.4515], ["Ta", 0.8908, 0.8704, 0.5001], ["O", 0.2823, 0.1567, 0.8312]]}, "structure_after_r2scan": {"lattice_angstrom": [[11.106, 0.0, 0.0], [0.0, 11.106, 0.0], [0.0, 0.0, 32.028]], "sites_fractional": [["Si", 0.0213, 0.0256, 0.4258], ["Ge", 0.2312, 0.2296, 0.4397], ["Si", 0.9919, 0.4717, 0.4386], ["Ge", 0.2626, 0.762, 0.4275], ["Si", 0.4753, 0.9837, 0.4346], ["Ge", 0.7713, 0.2712, 0.4291], ["Si", 0.5152, 0.5072, 0.4364], ["Ge", 0.713, 0.7215, 0.4307], ["Si", 0.1207, 0.369, 0.3929], ["Ge", 0.3813, 0.1319, 0.3929], ["Si", 0.1166, 0.8722, 0.3882], ["Ge", 0.3812, 0.6155, 0.3905], ["Si", 0.6208, 0.379, 0.3905], ["Ge", 0.8812, 0.1311, 0.3852], ["Si", 0.6133, 0.8749, 0.391], ["Ge", 0.8813, 0.6181, 0.3958], ["Si", 0.0069, 0.254, 0.3446], ["Ge", 0.2488, 0.0035, 0.3478], ["Si", 0.9969, 0.7445, 0.3475], ["Ge", 0.2448, 0.4962, 0.3481], ["Si", 0.5033, 0.2509, 0.3473], ["Ge", 0.7444, 0.9973, 0.3474], ["Si", 0.4994, 0.7477, 0.3463], ["Ge", 0.7502, 0.5018, 0.3476], ["Si", 0.1223, 0.125, 0.3034], ["Ge", 0.3778, 0.375, 0.3034], ["Si", 0.1223, 0.625, 0.3034], ["Ge", 0.3778, 0.875, 0.3034], ["Si", 0.6223, 0.125, 0.3034], ["Ge", 0.8778, 0.375, 0.3034], ["Si", 0.6223, 0.625, 0.3034], ["Ge", 0.8778, 0.875, 0.3034], ["Si", 0.0027, 0.0, 0.2601], ["Ge", 0.2472, 0.25, 0.2601], ["Si", 0.0027, 0.5, 0.2601], ["Ge", 0.2472, 0.75, 0.2601], ["Si", 0.5027, 0.0, 0.2601], ["Ge", 0.7472, 0.25, 0.2601], ["Si", 0.5027, 0.5, 0.2601], ["Ge", 0.7472, 0.75, 0.2601], ["Si", 0.1223, 0.375, 0.2167], ["Ge", 0.3778, 0.125, 0.2167], ["Si", 0.1223, 0.875, 0.2167], ["Ge", 0.3778, 0.625, 0.2167], ["Si", 0.6223, 0.375, 0.2167], ["Ge", 0.8778, 0.125, 0.2167], ["Si", 0.6223, 0.875, 0.2167], ["Ge", 0.8778, 0.625, 0.2167], ["Si", 0.0027, 0.25, 0.1734], ["Ge", 0.2472, 0.0, 0.1734], ["Si", 0.0027, 0.75, 0.1734], ["Ge", 0.2472, 0.5, 0.1734], ["Si", 0.5027, 0.25, 0.1734], ["Ge", 0.7472, 0.0, 0.1734], ["Si", 0.5027, 0.75, 0.1734], ["Ge", 0.7472, 0.5, 0.1734], ["Si", 0.1223, 0.125, 0.13], ["Ge", 0.3778, 0.375, 0.13], ["Si", 0.1223, 0.625, 0.13], ["Ge", 0.3778, 0.875, 0.13], ["Si", 0.6223, 0.125, 0.13], ["Ge", 0.8778, 0.375, 0.13], ["Si", 0.6223, 0.625, 0.13], ["Ge", 0.8778, 0.875, 0.13], ["Si", 0.9993, 0.0022, 0.0849], ["Ge", 0.2512, 0.25, 0.0875], ["Si", 0.0008, 0.502, 0.088], ["Ge", 0.2473, 0.7525, 0.0855], ["Si", 0.5011, 0.9983, 0.0865], ["Ge", 0.7497, 0.2478, 0.086], ["Si", 0.5002, 0.5001, 0.0862], ["Ge", 0.747, 0.7512, 0.086], ["Si", 0.1222, 0.3762, 0.047], ["Ge", 0.3823, 0.1278, 0.0431], ["Si", 0.1175, 0.8743, 0.0411], ["Ge", 0.3825, 0.6308, 0.0417], ["Si", 0.6206, 0.3715, 0.0438], ["Ge", 0.882, 0.1318, 0.0391], ["Si", 0.6159, 0.8713, 0.042], ["Ge", 0.8829, 0.6276, 0.0436], ["Si", 0.0332, 0.2435, 0.0002], ["Ge", 0.2315, 0.0224, 0.0025], ["Si", 0.0185, 0.7304, 0.9981], ["Ge", 0.2237, 0.5241, 0.0052], ["Si", 0.5251, 0.2295, 1.0], ["Ge", 0.726, 0.0169, 0.0019], ["Si", 0.5312, 0.72, 0.997], ["Ge", 0.7432, 0.5064, 0.0039], ["O", 0.07, 0.5129, 0.4773], ["O", 0.9224, 0.9844, 0.7978], ["O", 0.2549, 0.2516, 0.495], ["Ta", 0.1616, 0.1585, 0.5489], ["O", 0.5429, 0.2443, 0.5458], ["O", 0.6409, 0.1766, 0.7206], ["O", 0.9849, 0.0159, 0.7131], ["O", 0.921, 0.46, 0.7853], ["Ta", 0.3242, 0.7791, 0.8317], ["O", 0.0312, 0.7796, 0.7375], ["O", 0.5105, 0.5165, 0.9137], ["O", 0.8436, 0.3169, 0.6798], ["Ta", 0.1704, 0.2842, 0.8489], ["O", 0.9554, 0.9971, 0.905], ["Ta", 0.658, 0.3107, 0.6886], ["O", 0.1304, 0.103, 0.4451], ["O", 0.5101, 0.6678, 0.5975], ["O", 0.3448, 0.375, 0.8674], ["O", 0.4045, 0.4304, 0.6011], ["O", 0.2059, 0.19, 0.8997], ["O", 0.374, 0.6458, 0.8636], ["O", 0.8057, 0.1896, 0.5661], ["O", 0.1882, 0.547, 0.732], ["O", 0.6315, 0.3799, 0.8134], ["O", 0.6108, 0.6115, 0.8453], ["Ta", 0.9089, 0.3674, 0.735], ["O", 0.2031, 0.3815, 0.7982], ["Ta", 0.2978, 0.0458, 0.8962], ["O", 0.7128, 0.744, 0.9095], ["O", 0.7423, 0.2198, 0.4808], ["O", 0.9142, 0.7909, 0.8608], ["Ta", 0.0155, 0.1076, 0.7615], ["O", 0.0021, 0.3233, 0.9601], ["O", 0.2534, 0.9031, 0.8677], ["O", 0.8316, 0.5667, 0.6327], ["O", 0.715, 0.1466, 0.8286], ["O", 0.2614, 0.3987, 0.6805], ["O", 0.1178, 0.6302, 0.9845], ["Ta", 0.1292, 0.5335, 0.6705], ["Ta", 0.3613, 0.2977, 0.639], ["O", 0.8605, 0.4192, 0.5488], ["Lu", 0.8806, 0.0232, 0.5985], ["O", 0.286, 0.9902, 0.9512], ["O", 0.2804, 0.5212, 0.5437], ["Lu", 0.045, 0.6235, 0.7728], ["O", 0.9834, 0.5022, 0.7093], ["O", 0.7489, 0.7889, 0.4803], ["O", 0.5071, 0.835, 0.8676], ["Ta", 0.046, 0.863, 0.6885], ["O", 0.7546, 0.9439, 0.8632], ["Lu", 0.3593, 0.8862, 0.513], ["O", 0.8355, 0.2643, 0.8927], ["O", 0.4854, 0.1671, 0.6265], ["Ta", 0.9017, 0.7085, 0.6154], ["O", 0.8425, 0.6965, 0.7912], ["Lu", 0.5727, 0.0089, 0.8436], ["O", 0.4758, 0.9, 0.6313], ["O", 0.9298, 0.8796, 0.6423], ["O", 0.7968, 0.4544, 0.9553], ["Ta", 0.3944, 0.4054, 0.9229], ["O", 0.1754, 0.0515, 0.7643], ["O", 0.6578, 0.8871, 0.7904], ["Ta", 0.2817, 0.3982, 0.7447], ["O", 0.0596, 0.4345, 0.6321], ["Ta", 0.3452, 0.0908, 0.777], ["O", 0.274, 0.2506, 0.5799], ["Ta", 0.3504, 0.6097, 0.5903], ["O", 0.367, 0.8828, 0.4392], ["Lu", 0.3852, 0.3592, 0.53], ["O", 0.0114, 0.753, 0.4843], ["O", 0.7158, 0.3919, 0.7383], ["Ta", 0.8639, 0.2805, 0.5186], ["Ta", 0.8267, 0.8511, 0.8154], ["O", 0.2556, 0.6109, 0.639], ["Lu", 0.7732, 0.5315, 0.8226], ["O", 0.8695, 0.5177, 0.8762], ["O", 0.0199, 0.2232, 0.5168], ["O", 0.1277, 0.1384, 0.9886], ["O", 0.2873, 0.7454, 0.5634], ["O", 0.636, 0.6208, 0.9906], ["Ta", 0.9081, 0.3957, 0.9139], ["O", 0.7495, 0.7781, 0.5998], ["O", 0.0503, 0.1146, 0.5895], ["Ta", 0.5178, 0.8452, 0.7561], ["O", 0.4222, 0.9798, 0.7298], ["O", 0.0467, 0.1837, 0.8234], ["Ta", 0.6666, 0.2373, 0.7831], ["O", 0.6883, 0.2978, 0.6264], ["O", 0.4029, 0.94, 0.8059], ["O", 0.9925, 0.6691, 0.5706], ["O", 0.3294, 0.2308, 0.743], ["O", 0.8861, 0.3744, 0.4555], ["O", 0.2314, 0.0155, 0.5353], ["Ta", 0.6201, 0.1768, 0.5894], ["Lu", 0.8882, 0.1116, 0.8584], ["O", 0.2008, 0.8992, 0.6761], ["O", 0.2733, 0.4698, 0.9545], ["O", 0.4617, 0.286, 0.9577], ["O", 0.7584, 0.9493, 0.9536], ["O", 0.5167, 0.1486, 0.7908], ["Lu", 0.3595, 0.0032, 0.6666], ["O", 0.8472, 0.2127, 0.7666], ["Lu", 0.8754, 0.3944, 0.6159], ["O", 0.9096, 0.9074, 0.5515], ["O", 0.6733, 0.0132, 0.5958], ["O", 0.434, 0.721, 0.7854], ["O", 0.4562, 0.0807, 0.8904], ["O", 0.05, 0.264, 0.7369], ["Ta", 0.5588, 0.7008, 0.8964], ["O", 0.4957, 0.3472, 0.6781], ["O", 0.4205, 0.4618, 0.7632], ["O", 0.576, 0.7746, 0.7121], ["O", 0.4547, 0.4386, 0.4745], ["Ta", 0.8582, 0.8647, 0.9151], ["O", 0.9303, 0.9896, 0.4643], ["O", 0.0671, 0.3784, 0.8796], ["Ta", 0.5819, 0.8282, 0.595], ["O", 0.4885, 0.019, 0.4822], ["O", 0.1873, 0.7153, 0.8089], ["Lu", 0.1349, 0.6397, 0.5216], ["O", 0.272, 0.1682, 0.658], ["O", 0.4827, 0.7482, 0.9504], ["Lu", 0.4632, 0.5021, 0.8264], ["O", 0.9525, 0.7797, 0.9562], ["O", 0.2545, 0.738, 0.4819], ["O", 0.0386, 0.6907, 0.6597], ["O", 0.5274, 0.8556, 0.5433], ["O", 0.6233, 0.1325, 0.9846], ["O", 0.6126, 0.6096, 0.4507], ["Ta", 0.8951, 0.8556, 0.4974], ["O", 0.2904, 0.1462, 0.8293]]}, "definitions": "The barrier for holes is the channel's valence edge less the insulator's, and that for electrons is the insulator's conduction edge less the channel's. By our own rule, the glass's valence edge passes over one filled level for every 20 anions, which in oxides usually puts it 0.2 to 0.7 eV under the highest, and with nitrogen can put it further. Its conduction edge passes over up to as many empty levels that are spread over fewer than ten atoms.", "run_times": ["r²SCAN and HSE06 on the channel's crystal in our DFT code (8 atoms): 40 s on 16 vCPUs (AMD EPYC).", "melt, quench and vibrations of the glass with PET-MAD, 5 runs (96 atoms): 981 to 3,598 s each on 4 vCPUs (AMD EPYC, Intel Xeon).", "r²SCAN relaxation of the glass in our DFT code, 5 runs (96 atoms): 207 to 606 s each on 16 vCPUs (AMD EPYC, Intel Xeon).", "levels of the glass in our DFT code, once with HSE06 and twice with dielectric-dependent PBE0, 5 runs (96 atoms): 291 to 704 s each on 16 vCPUs (AMD EPYC, Intel Xeon).", "melt and quench of the insulator on the channel with PET-MAD, 10 runs (219 atoms): 539 to 1,274 s each on 16 vCPUs (Intel Xeon).", "r²SCAN relaxation of the stack in our DFT code, 10 runs (219 atoms): 203 to 470 s each on 16 vCPUs (AMD EPYC, Intel Xeon).", "melt, quench and vibrations of the glass with PET-MAD, with no result as it passed its time limit: 14,404 s on 4 vCPUs (Intel Xeon)."]}